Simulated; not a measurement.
{"formula": "Ba4Au2N", "space_group": "P2_1/m", "property": "relaxed structure and formation energy", "method": {"name": "r²SCAN", "program": "dft", "known_error": "On alloys and other crystals with few anions or none in our tests, it missed measured formation enthalpies by 0.05 eV per atom and volumes by 1.5% on average. Its competing phases and elements may have used any of our builds. Put on one zero, their energies agreed within 0.13 meV per atom in nine of ten, but about one magnetic run in fifty ended in another state."}, "notes": ["A learned potential took the relaxation's first steps, and DFT finished it. No distortion of lower symmetry was looked for, except any that an order of spins or orbitals brings, so the crystal may be unstable against one.", "The values with spin–orbit coupling rest on a further run, with no atom moved. All the others leave it out.", "The hull is built from a list of measured and predicted phases of these elements, in the same method. Most of those were relaxed by a learned potential and then loosely by DFT, which in a few left the potential's cell as it was.", "In our tests the cohesive energies of 22 transition metals missed by 0.4 eV per atom on average, and a compound carries its elements' errors in proportion.", "The states at the Fermi level are averaged over about 0.1 eV.", "A label such as Ba1 counts that element's sites, in the structure's order.", "The formation energy is relative to bcc Ba, fcc Au and N₂ molecules.", "Our list of phases has no other structure of this formula, so none was compared."], "values": {"formation_energy_eV_per_atom": -0.64, "energy_above_hull_meV_per_atom": 63, "cohesive_energy_eV_per_atom": 3.47, "band_gap_eV": 0.0, "states_at_fermi_level_per_eV_per_atom": 0.6, "unenhanced_sommerfeld_coefficient_mJ_per_K2_per_mol_of_atoms": 1.41, "density_g_per_cm3": 6.04, "volume_Å3_per_atom": 37.61, "magnetic_order": "none", "formation_energy_with_spin_orbit_eV_per_atom": -0.631, "band_gap_with_spin_orbit_eV": 0.0, "states_at_fermi_level_with_spin_orbit_per_eV_per_atom": 0.62, "dimensions_of_bonding": 3, "is_polar": false, "nearest_neighbours_Å": {"Ba–N": 2.47, "Ba–Au": 3.29}, "neighbours": {"Ba1": "1 N at 2.49 Å, 4 Au (1 at 3.29, 1 at 3.46 and 2 at 4.14 Å) and 3 Ba (2 at 4.10 and 1 at 4.13 Å)", "Ba2": "1 N at 2.47 Å, 4 Au (1 at 3.35, 1 at 3.53 and 2 at 4.18 Å) and 3 Ba (2 at 4.08 and 1 at 4.13 Å)", "Ba3": "1 N at 2.47 Å and 4 Au at 3.41 to 3.51 Å", "Au1": "8 Ba (6 at 3.29 to 3.49 and 2 at 4.18 Å)", "Au2": "8 Ba (6 at 3.42 to 3.53 and 2 at 4.14 Å)", "N": "4 Ba (3 at 2.47 and 1 at 2.49 Å) [NBa₄ tetrahedron, angles 97 to 113°]"}, "shortest_distances_of_other_pairs_Å": {"Ba–Ba": 3.7}, "lowest_mixture_of_other_formulas": [{"formula": "BaAu", "space_group": "Pnma", "share_of_atoms": 0.571, "formation_energy_eV_per_atom": -0.789, "structure_is_from": "the Materials Project"}, {"formula": "Ba2N", "space_group": "R-3m", "share_of_atoms": 0.429, "formation_energy_eV_per_atom": -0.59, "structure_is_from": "the Materials Project"}], "energy_above_that_mixture_meV_per_atom": 63}, "structure": {"cell": {"a": 7.798, "b": 7.746, "c": 9.127, "beta": 107.22}, "sites": [["Ba", "2e", 0.0643, 0.25, 0.3685], ["Ba", "2e", 0.0722, 0.25, 0.9176], ["Ba", "4f", 0.4718, 0.0114, 0.2479], ["Au", "2e", 0.7192, 0.25, 0.0566], ["Au", "2e", 0.7404, 0.25, 0.558], ["N", "2e", 0.2524, 0.25, 0.1906]], "relaxed_in": "r²SCAN", "before_relaxation": {"source": "a calculated one from the Alexandria database", "space_group": "P2_1/m", "cell": {"a": 7.87, "b": 7.897, "c": 9.217, "beta": 107.14}, "sites": [["Ba", "2e", 0.0645, 0.25, 0.37], ["Ba", "2e", 0.0729, 0.25, 0.9157], ["Ba", "4f", 0.474, 0.0115, 0.2483], ["Au", "2e", 0.7171, 0.25, 0.0548], ["Au", "2e", 0.7372, 0.25, 0.5582], ["N", "2e", 0.2528, 0.25, 0.1907]]}}, "notes_on_the_results": {"notes": ["No moments survive from a start with parallel spins."]}, "run_times": {"relaxation_and_ground_state": ["The learned potential PET-MAD, first guess at the structure, which DFT may not use (14 atoms): 11 s on 4 vCPUs (Intel Xeon).", "r²SCAN single point, 2 runs (14 atoms): 22 s (60 k-points, light settings) and 55 s (3×3×3 k-mesh, spin-polarised) on 4 vCPUs (AMD EPYC).", "r²SCAN single point (14 atoms, 60 k-points, spin-polarised, light settings): 14 s on 16 vCPUs (AMD EPYC).", "r²SCAN relaxation, 2 runs (14 atoms): 22 s (80 k-points, 6 steps) and 27 s (200 k-points, 2 steps) on 16 vCPUs (AMD EPYC).", "r²SCAN single point with band energies (14 atoms, 90 k-points, bands at 160 k-points): 24 s on 16 vCPUs (AMD EPYC).", "r²SCAN single point with density of states (14 atoms, 36 k-points, 288-point k-mesh for the density of states): 20 s on 16 vCPUs (AMD EPYC).", "r²SCAN+SOC single point with density of states (14 atoms, 36 k-points, 288-point k-mesh for the density of states): 64 s on 16 vCPUs (AMD EPYC).", "Together these used 51 vCPU-minutes."]}}